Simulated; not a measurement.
{"property": "core-level binding energies and their shifts (XPS)", "surface": "β-Si₃N₄(0001) with 6.0 OH and 6.0 NH per nm²", "species": "BCl3 (boron trichloride), adsorbed whole. Its B is bonded to 1 O of the surface. It accepts 2 hydrogen bonds. Within the slab 1 O–H bond opened and 1 N–H bond formed.", "structure_from": "r²SCAN+rVV10 in our DFT code relaxed it, after a search with a learned potential. It's a structure in which the adsorbate stays whole, but not the lowest. In that functional it lies at -1.13 eV from the clean slab and the free adsorbate.", "series": ["Core levels after adsorption of chlorinating gases on β-Si₃N₄(0001) with 6.0 OH and 6.0 NH per nm², changing the gas", "Core levels after adsorption of BCl3 on β-Si₃N₄(0001), changing how the surface is ended"], "slab": "The slab was cut from the bulk crystal, with five atomic planes. Its lowest layers are held at the bulk's places, and their cut bonds are capped with H. Its top was annealed with the learned potential PET-MAD-S 1.6, and r²SCAN+rVV10 then chose among several forms. Here its cell has 45 Si, 60 N, 36 H, 9 O, B and 3 Cl in all, on 1.50 nm², which makes 0.67 of the added species per nm². The crystal's own narrow channels run straight through the slab, to its held back. Its lowest empty level lies at its back. The clean face is metastable, as a rearranged form of a slab of 150 atoms lies about 5.2 eV lower in r²SCAN+rVV10.", "definition": "A binding energy is the energy that takes one electron out of that atom's core shell, with the other electrons relaxed and the nuclei held, as in the main line of an X-ray photoelectron spectrum (XPS). It counts from the clean face's vacuum level, with the substrate's own lines held where they are on the clean face, as spectra are aligned in practice. A measured spectrum counts from the sample's Fermi level, and so lies several eV lower, so it's the distances between the lines here, the substrate's included, that compare with one. A shift is this line less the other, so that a positive one is a higher binding energy. Its initial-state part is the change in the depth of the shell's Kohn–Sham level without a hole, and its final-state part is the rest, which is negative where the hole is better screened. Satellites, multiplets and vibrations are left out.", "method": "Plane-wave PAW DFT in VASP 6.6.1, in r²SCAN, HSE06 and PBEsol, all on that one structure, with a cutoff of 450 eV, real-space projectors, Gaussian smearing of 0.05 eV, the Γ point, and the Coulomb kernel cut off across the vacuum. The PAW files are Si_GW, N_GW, H, O, B and Cl_GW. Each energy is the difference of two self-consistent total energies, with and without the hole (ΔSCF). The hole is spherical and has no spin, and the rest of the core is frozen. The runs have no spin. The electron leaves the slab. Our own classical correction turns the thin slab, with a hole in every cell, into a thick solid with one hole. It treats the hole as a charge in a layered dielectric (after Komsa and Pasquarello, Phys. Rev. Lett. 110, 095505, 2013), whose permittivity is the slab's own answer to a field in r²SCAN. With a hole the bands' fillings are held, with few or no empty bands, so VASP's warnings of too few bands and of their order are expected. The energy is minimised until a step gains under 3 meV, or for at most 16 steps (twice, if those still gain over 30), in PBEsol from the ground state's orbitals, and then in each other functional from the last one's. That aims at the state which grows out of the ground state, though where the hole pulls an empty level down, electrons can drift into it. Charges are Bader's, from critic2, and count the hole's own. They're only a rough guide to a shift, since a hole makes its atom's basin swell, and the border between two atoms of one element moves easily. So a species' gain of Bader electrons overstates what the hole draws from the slab, most of all where its atom is bonded to the surface. A bond here is a distance within about 0.4 Å of the sum of two covalent radii.", "scale": "The calculation gives only differences, so each functional is made to match one measured line of each element, which no shift depends on: B 1s at 199.98 eV in BCl3 gas (as given by Beach, 1985); Cl 2p3/2 at 207.39 eV in HCl gas (as given by Beach, 1985); O 1s at 539.9 eV in H2O gas (as given by Ozaki et al., 2016); N 1s at 405.52 eV in NH3 gas (as given by Jana and Herbert, 2023); Si 2p3/2 at 107.1 eV in SiH4 gas (our estimate from the 107.3 eV that Ozaki et al., 2016 give for Si 2p, which we take for the doublet's centre).", "known_errors": "Our lab check was on OH, water and small molecules on oxides, half of them on TiO₂. r²SCAN missed 14 measured shifts between two lines of one element in one sample by 0.30 eV on average, or 11% of their mean size (HSE06 by 0.31 eV and PBEsol by 0.29 eV), and by 1.1 at most, and had the right sign in 14 of the 14 of 0.2 eV or more. It missed 4 distances between lines of unlike elements by 0.34 eV on average, or 0.16% (HSE06 by 0.26 eV and PBEsol by 0.53 eV), and by 0.5 at most. That met our own marks. It had no case like this one, with such a species on this sort of substrate, so these values' errors may be larger. On the molecules by which we chose the PAW files, r²SCAN's shifts differed on average from those of all-electron PySCF, whose whole core relaxes, by 0.10 eV for B (3%; 5 molecules; 0.12 eV in the final-state part alone), 0.09 eV for Cl (3%; 7 molecules; 0.03 eV in the final-state part alone), 0.03 eV for O (2%; 8 molecules; 0.05 eV in the final-state part alone), 0.04 eV for N (1%; 8 molecules; 0.02 eV in the final-state part alone) and 0.18 eV for Si (7%; 6 molecules; 0.11 eV in the final-state part alone). In tests on a few insulators and semiconductors, a line moved by 0.03 eV on average and 0.16 at most with the holes twice as far apart, at the same coverage (21 holes, in PBEsol); by 0.03 eV on average and 0.10 at most with a thicker slab (9 holes, in PBEsol); by 0.01 eV on average and 0.08 at most with a finer k-mesh (15 holes, in PBEsol); by 0.03 eV on average and 0.13 at most with a cutoff of 600 eV and exact projectors (9 holes, in r²SCAN). Between our thin slabs of one compound, the distance of the substrate's own lines from each other varies by up to about 0.4 eV (0.7 in SrTiO₃). No shift of a surface species from a free molecule was checked against measurements, and such a one also has the error of the face's vacuum level. The lines are for this coverage, and include the field of the species in the other cells. In three PBEsol tests outside metals, a quarter of the coverage moved a line by 0.14 to 0.37 eV, or 14 to 27% of the species' change to the vacuum level. A line also depends on its structure: bonds 0.02 Å shorter moved one molecule's Hf 4f by 0.22 eV.", "substrate": {"about": "Its own lines are of a hole on one atom near the clean slab's middle, which is only 4 Å under its outermost atoms, moved by their initial-state shifts to the mean of that element's atoms there.", "binding_energy_eV": {"Si 2p3/2": {"r²SCAN": 107.09, "HSE06": 107.14, "PBEsol": 106.93}, "N 1s": {"r²SCAN": 402.82, "HSE06": 402.9, "PBEsol": 402.92}}, "standard_deviation_of_those_atoms'_levels_in_r²SCAN_eV": {"Si": 0.03, "N": 0.1}, "electronic_permittivity_in_the_slab's_middle_in_r²SCAN": 4.1, "change_of_the_vacuum_level_from_the_clean_face's_in_r²SCAN_eV": 0.65}, "lines": [{"line": "B 1s", "atom": "B1", "which_is": "B in BCl3, bonded to 3 Cl, and to O of the surface", "atoms_like_it_with_itself": 1, "bond_lengths_ang": {"Cl": [1.81, 1.85, 1.99], "surface O": [1.42]}, "height_over_the_clean_face's_outermost_heavy_atom_ang": 1.3, "binding_energy_eV": {"r²SCAN": 198.1, "HSE06": 198.02, "PBEsol": 198.12}, "shifts": [{"from": "free BCl3's B bonded to 3 Cl", "eV": {"r²SCAN": -1.88, "HSE06": -1.96, "PBEsol": -1.86}, "initial-state_part_in_r²SCAN_eV": -0.7, "final-state_part_in_r²SCAN_eV": -1.18}], "in_r²SCAN": {"bader_charge_without_and_with_the_hole_e": [2.14, 1.03], "species'_gain_of_bader_electrons_with_the_hole": 0.39, "correction_for_the_hole's_images_already_included_eV": 2.3}}, {"line": "Cl 2p3/2", "atom": "Cl2", "which_is": "Cl in BCl3, bonded to B", "atoms_like_it_with_itself": 2, "bond_lengths_ang": {"B": [1.81]}, "height_over_the_clean_face's_outermost_heavy_atom_ang": 2.2, "binding_energy_eV": {"r²SCAN": 204.15, "HSE06": 204.12, "PBEsol": 204.17}, "shifts": [{"from": "free BCl3's Cl bonded to B", "eV": {"r²SCAN": -2.73, "HSE06": -2.77, "PBEsol": -2.69}, "initial-state_part_in_r²SCAN_eV": -1.63, "final-state_part_in_r²SCAN_eV": -1.1}], "in_r²SCAN": {"bader_charge_without_and_with_the_hole_e": [-0.72, 0.04], "species'_gain_of_bader_electrons_with_the_hole": 0.12, "range_of_the_like_atoms'_initial-state_shifts_from_this_one_eV": [0.0, 0.16], "correction_for_the_hole's_images_already_included_eV": 2.38}}, {"line": "Cl 2p3/2", "atom": "Cl3", "which_is": "Cl in BCl3, bonded to B", "atoms_like_it_with_itself": 1, "bond_lengths_ang": {"B": [1.99]}, "hydrogen_bonds": ["accepted from O, 2.24 Å from the H", "accepted from O, 2.15 Å from the H"], "height_over_the_clean_face's_outermost_heavy_atom_ang": 1.6, "binding_energy_eV": {"r²SCAN": 204.28, "HSE06": 204.25, "PBEsol": 204.34}, "shifts": [{"from": "free BCl3's Cl bonded to B", "eV": {"r²SCAN": -2.6, "HSE06": -2.64, "PBEsol": -2.53}, "initial-state_part_in_r²SCAN_eV": -1.13, "final-state_part_in_r²SCAN_eV": -1.47}], "in_r²SCAN": {"bader_charge_without_and_with_the_hole_e": [-0.7, 0.03], "species'_gain_of_bader_electrons_with_the_hole": 0.15, "correction_for_the_hole's_images_already_included_eV": 2.3}}, {"line": "O 1s", "atom": "O4", "which_is": "surface O bonded to Si, and to B of the species", "atoms_like_it_with_itself": 1, "bond_lengths_ang": {"Si": [1.61], "species B": [1.42]}, "hydrogen_bonds": ["accepted from N, 2.25 Å from the H", "accepted from N, 1.74 Å from the H"], "height_over_the_clean_face's_outermost_heavy_atom_ang": -0.1, "binding_energy_eV": {"r²SCAN": 537.27, "HSE06": 537.23, "PBEsol": 537.34}, "in_r²SCAN": {"bader_charge_without_and_with_the_hole_e": [-1.63, -0.95], "correction_for_the_hole's_images_already_included_eV": 2.12}}, {"line": "N 1s", "atom": "N5", "which_is": "surface N bonded to 2 H and 2 Si", "atoms_like_it_with_itself": 1, "bond_lengths_ang": {"H": [1.04, 1.04], "Si": [1.81, 1.84]}, "hydrogen_bonds": ["donated to O, 2.06 Å from the H", "donated to O, 1.74 Å from the H"], "height_over_the_clean_face's_outermost_heavy_atom_ang": -1.3, "binding_energy_eV": {"r²SCAN": 405.68, "HSE06": 405.77, "PBEsol": 405.57}, "shifts": [{"from": "the substrate's own line", "eV": {"r²SCAN": 2.86, "HSE06": 2.87, "PBEsol": 2.65}, "initial-state_part_in_r²SCAN_eV": 2.21, "final-state_part_in_r²SCAN_eV": 0.65}], "in_r²SCAN": {"bader_charge_without_and_with_the_hole_e": [-1.82, -1.57], "correction_for_the_hole's_images_already_included_eV": 1.98}}], "agreement_of_the_functionals": {"shifts_whose_sign_they_agree_on": 4, "shifts_whose_sign_they_disagree_on": 0, "their_mean_span": "0.13 eV, or 5% of the shifts' mean size"}, "clean_face's_top_atoms'_binding_energies_in_r²SCAN_eV": ["O bonded to H and Si, 0.0 Å deep: 537.84", "N bonded to H and 2 Si, 1.4 Å deep: 403.61", "N bonded to 3 Si, 1.2 Å deep: 402.98", "N bonded to 3 Si, 2.8 Å deep: 403.04"], "structure": {"about": "In Å, with z along the outward normal. The atoms with lines are numbered, and the rest of the species and the slab's nearest atoms follow.", "cell_ang": [[13.158, 0.0, 0.0], [-6.579, 11.395, 0.0], [0.0, 0.0, 21.0]], "atoms": ["B1 0.00 0.00 0.00", "Cl2 1.40 -0.68 0.92", "Cl3 -0.03 1.96 0.32", "O4 0.09 -0.16 -1.41", "N5 -2.00 0.92 -2.58", "Cl -1.64 -0.67 0.53", "H -2.58 0.31 -1.98", "H -1.12 0.93 -2.02", "Si 1.18 -0.19 -2.61", "Si -2.75 2.57 -2.60", "Si -1.50 0.01 -4.09", "H -1.61 3.01 -0.69", "H 1.56 3.04 -0.84", "H -0.51 -2.27 -1.94", "N 0.20 -0.11 -4.06", "N 2.19 -1.55 -2.50", "N -4.41 2.24 -2.53", "N 2.16 1.19 -2.68", "N -2.19 3.26 -4.06", "O -2.29 3.38 -1.28", "N -2.21 -1.54 -3.94", "N -1.99 0.87 -5.51", "O -4.48 -0.11 -1.31", "N -0.17 -2.93 -2.64", "Si -5.08 0.67 -2.61", "H 2.76 1.33 -1.87", "N -4.62 -0.15 -4.07", "O 2.12 3.69 -1.29", "Si -2.69 2.47 -5.52", "Si 1.53 -3.12 -2.59"]}, "run_times": ["the ground state of a slab in VASP, in PBEsol and then r²SCAN and then HSE06, with its answer to a field (154 atoms): 1,477 s on 16 vCPUs (Intel Xeon).", "a core hole of a slab in VASP, in PBEsol and then r²SCAN and then HSE06, 5 runs (154 atoms): 694 to 1,139 s each on 16 vCPUs (AMD EPYC)."]}